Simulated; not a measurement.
{"formula": "MgCuAuGa", "space_group": "F-43m", "property": "relaxed structure and formation energy", "method": {"name": "r²SCAN", "program": "our DFT code", "known_error": "On alloys and other crystals with few anions or none in our tests, it missed measured formation enthalpies by 0.05 eV per atom and volumes by 1.5% on average. Its competing phases and elements may have used any of our builds. Put on one zero, their energies agreed within 0.13 meV per atom in nine of ten, but about one magnetic run in fifty ended in another state."}, "notes": ["A learned potential took the relaxation's first steps, and DFT finished it. No distortion of lower symmetry was looked for, except any that an order of spins or orbitals brings, so the crystal may be unstable against one.", "The values with spin–orbit coupling rest on a further run, with no atom moved. All the others leave it out. In our tests on six compounds, our DFT code and VASP differed by 0.01 eV per atom on average in the coupling's effect on the formation energy.", "The hull is built from a list of measured and predicted phases of these elements, in the same method. Most of those were relaxed by a learned potential and then loosely by DFT, which in a few left the potential's cell as it was.", "In our tests the cohesive energies of 22 transition metals missed by 0.4 eV per atom on average, and a compound carries its elements' errors in proportion.", "The states at the Fermi level are averaged over about 0.1 eV.", "The formation energy is relative to hcp Mg, fcc Cu, fcc Au and α-Ga.", "Our list of phases has no other structure of this formula, so none was compared."], "values": {"formation_energy_eV_per_atom": -0.249, "energy_above_hull_meV_per_atom": 117, "cohesive_energy_eV_per_atom": 3.22, "band_gap_eV": 0.0, "states_at_fermi_level_per_eV_per_atom": 0.2, "unenhanced_sommerfeld_coefficient_mJ_per_K2_per_mol_of_atoms": 0.48, "density_g_per_cm3": 9.56, "volume_Å3_per_atom": 15.4, "magnetic_order": "none", "formation_energy_with_spin_orbit_eV_per_atom": -0.26, "band_gap_with_spin_orbit_eV": 0.0, "states_at_fermi_level_with_spin_orbit_per_eV_per_atom": 0.2, "dimensions_of_bonding": 3, "is_polar": false, "nearest_neighbours_Å": {"Cu–Ga": 2.71, "Mg–Au": 2.71}, "neighbours": {"Mg": "4 Au at 2.71 Å, 4 Cu at 2.71 Å and 6 Ga at 3.13 Å", "Cu": "4 Ga at 2.71 Å, 4 Mg at 2.71 Å and 6 Au at 3.13 Å", "Au": "4 Mg at 2.71 Å, 4 Ga at 2.71 Å and 6 Cu at 3.13 Å", "Ga": "4 Cu at 2.71 Å, 4 Au at 2.71 Å and 6 Mg at 3.13 Å"}, "lowest_mixture_of_other_formulas": [{"formula": "Cu10Ga7", "space_group": "C2/m", "share_of_atoms": 0.425, "formation_energy_eV_per_atom": -0.121, "structure_is_by_analogy": true}, {"formula": "MgAu", "space_group": "Pm-3m", "share_of_atoms": 0.35, "formation_energy_eV_per_atom": -0.61, "structure_is_from": "the Materials Project"}, {"formula": "MgAuGa", "space_group": "P-62m", "share_of_atoms": 0.225, "formation_energy_eV_per_atom": -0.447, "structure_is_from": "the Materials Project"}], "energy_above_that_mixture_meV_per_atom": 117}, "structure": {"cell": {"a": 6.269}, "sites": [["Mg", "4a", 0, 0, 0], ["Cu", "4c", 0.25, 0.25, 0.25], ["Au", "4d", 0.75, 0.75, 0.75], ["Ga", "4b", 0.5, 0.5, 0.5]], "relaxed_in": "r²SCAN", "before_relaxation": {"source": "a calculated one from the Open Quantum Materials Database", "space_group": "F-43m", "cell": {"a": 6.335}, "sites": [["Mg", "4a", 0, 0, 0], ["Cu", "4c", 0.25, 0.25, 0.25], ["Au", "4d", 0.75, 0.75, 0.75], ["Ga", "4b", 0.5, 0.5, 0.5]]}}, "notes_on_the_results": {"notes": ["No lower state came from starting with parallel spins."]}, "run_times": {"relaxation_and_ground_state": ["The learned potential PET-MAD, first guess at the structure, which DFT may not use (4 atoms): 9 s on 4 vCPUs (Intel Xeon).", "Our DFT code, r²SCAN single point, 4 runs (4 atoms): from 3 s (8×8×8 k-mesh, light settings) to 6 s (8×8×8 k-mesh, spin-polarised, light settings) on 4 vCPUs (AMD EPYC), summing to 18 s.", "Our DFT code, r²SCAN relaxation, 2 runs (4 atoms): 8 s (9×9×9 k-mesh, 4 steps) and 13 s (15×15×15 k-mesh, 5 steps) on 4 vCPUs (AMD EPYC).", "Our DFT code, r²SCAN single point with band energies (4 atoms, 9×9×9 k-mesh, bands at 132 k-points): 10 s on 4 vCPUs (AMD EPYC).", "Our DFT code, r²SCAN single point with density of states (4 atoms, 13×13×13 k-mesh): 11 s on 4 vCPUs (AMD EPYC).", "Our DFT code, r²SCAN+SOC single point with density of states (4 atoms, 13×13×13 k-mesh): 12 s on 16 vCPUs (AMD EPYC).", "Together these used 7.8 vCPU-minutes."]}}